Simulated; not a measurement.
{"material": "amorphous SiO₂/largely crystalline HfO₂ with an oxide layer of 50% B and 50% Mo", "family": "dipole layers between amorphous silica and largely crystalline hafnia", "design": {"dopant": "Mo", "codopant": "B", "share": 50}, "added_cations_1e14_per_cm2": {"B": 3.63, "Mo": 3.63}, "method": "Learned potentials made this structure. NEP89 quenched the two films, and PET-MAD relaxed them, and then, with every mass set to 25 u, melted the middle of the stack at 5000 K, held it at 3200 K for 4.5 ps, cooled it to 1400 K in 9 ps and then to 100 K, and relaxed it. r²SCAN at 500 eV (PAW, Γ point, dipole correction) then relaxed it for up to 12 steps, towards 0.12 eV/Å. Atoms tagged 0 stayed where the potentials put them, and those tagged 2 moved as one body. The undoped stacks' and crystalline oxides' values were calculated beforehand in the DFT code, with the same PAW files. A threshold shift is the vacuum step of a blank, which is the same stack with a layer of HfO₂, less this stack's.", "check_against_measurements": "This method missed its check: for six elements, differences between mean shifts were 0.32 V off, where 0.25 was allowed and predicting no change gives 0.44. That supports a large change's direction, and not its size. The other quantities are unchecked. No measured shift was compared for B. No measured shift was compared for Mo.", "limits": "There is no silicon channel, gate metal or fixed charge, and the layer was put at the interface by hand. The potentials have no explicit long-range electrostatics. PET-MAD's energies favour large dipoles more than r²SCAN's do, so it probably exaggerates differences between layers. The slab's free faces can set its gap. The melt's height is fixed by an assumed volume for each oxide, which the added thickness mostly repeats.", "note": "This is one small glass. Its step scatters from glass to glass by 0.6 to 1.2 V, depending on the layer, so only the mean of many is a prediction. A state's shares are as the DFT code divides it among the atoms, and another division would give other shares.", "zero_of_the_shifts": "The blank only adds HfO₂ to HfO₂, which should shift nothing, yet its vacuum step lies 0.26 ± 0.05 V from that of the stack with no layer, for an unknown cause. So the zero of these shifts is unsure by about that much, and those from the blank were mostly more negative than the measured ones. This layer's mean shift is negative from the blank and positive from the stack with no layer, so the calculation doesn't show which way it moves a threshold.", "threshold_shift_of_all_cells_V": {"mean": -0.224, "standard_error": 0.072, "cells": 122, "mean_from_the_stack_with_no_layer": 0.048}, "r2SCAN": {"vacuum_step_hafnia_less_silica_eV": -1.889, "slab_gap_eV": 3.122, "highest_filled_state_shares": {"Si": 0.0, "O": 0.95, "Hf": 0.05, "Mo": 0.0, "B": 0.0}, "lowest_empty_state_shares": {"Si": 0.0, "O": 0.37, "Hf": 0.05, "Mo": 0.58, "B": 0.0}, "threshold_shift_V": 0.346, "largest_force_left_eV_per_angstrom": 0.063, "dopants": {"B": {"effective_coordination_number": 3.2, "oxygen_bond_angstrom": 1.401, "share_of_its_oxygens_on_Si": 0.0, "share_of_its_oxygens_on_Hf": 0.75}, "Mo": {"effective_coordination_number": 4.05, "oxygen_bond_angstrom": 1.793, "share_of_its_oxygens_on_Si": 0.0, "share_of_its_oxygens_on_Hf": 0.67}}, "Si_O_Si_bridges": 47, "oxygens_on_one_Si": 2, "O_O_bonds": 0}, "structure_from_the_learned_potentials": {"cell_angstrom": [10.5, 10.5, 30.0], "elements": "Si O Si Si Si O O O O Si O O Si O O O O O Si O O Si O O Si Si O Si O Si O O O O Si O O Si O Si O O O Si Si O Si Si Si O Si O O O Si O O O O O O O O Si O O O O O Si O O Hf O Hf O O O O O O Hf O O O Hf Hf O Hf O O Hf Hf Hf O O Hf O Hf O O Hf Hf Hf O Hf O O O Hf O O Hf Hf Hf O O O O O O Hf O O Hf O O O O O O O O O O Hf O O Hf Hf O O O O Mo O Mo O B O O O O O Mo O O O O B O B O O O O O B Mo O", "tags": "00001001110001000001110011011001110110111000011011000011100110111100100022121212221221212222211121112112212222112212212112211122222111111211111111111111111111111111111111", "positions_angstrom": [[8.664, 9.329, 6.389], [10.185, 8.838, 6.328], [7.684, 6.596, 6.242], [7.259, 2.282, 8.668], [7.788, 8.848, 11.762], [2.057, 10.131, 6.31], [5.978, 1.662, 7.874], [2.633, 5.607, 11.498], [4.261, 7.65, 12.073], [2.844, 2.384, 9.234], [9.453, 3.037, 5.395], [3.985, 9.291, 7.785], [4.941, 5.082, 6.415], [10.18, 10.484, 9.639], [10.035, 4.465, 7.644], [1.264, 8.725, 8.374], [8.048, 9.364, 7.909], [1.68, 3.224, 8.441], [7.469, 8.053, 8.708], [3.82, 10.374, 12.427], [3.545, 7.344, 9.632], [2.5, 0.502, 11.649], [6.226, 5.941, 5.899], [8.746, 0.332, 5.778], [5.272, 4.426, 9.367], [3.875, 6.487, 10.984], [8.416, 2.32, 7.552], [9.126, 0.777, 10.609], [4.16, 3.271, 9.437], [5.539, 1.998, 6.328], [4.389, 0.881, 6.058], [0.14, 8.123, 10.774], [2.044, 9.815, 10.648], [7.824, 1.348, 9.845], [3.386, 0.126, 7.099], [1.026, 3.638, 12.36], [0.524, 4.949, 10.093], [2.026, 5.938, 6.262], [8.588, 10.248, 11.728], [4.805, 9.185, 11.862], [6.743, 3.712, 9.288], [6.88, 1.986, 5.405], [7.811, 8.13, 5.641], [4.512, 8.522, 9.086], [0.859, 4.606, 8.558], [9.872, 1.987, 11.352], [0.315, 2.209, 12.664], [1.22, 8.806, 6.752], [1.108, 5.058, 11.611], [5.103, 5.458, 10.62], [9.922, 4.499, 6.015], [8.8, 5.603, 5.62], [1.813, 5.718, 7.863], [5.887, 7.891, 8.568], [10.301, 7.68, 12.31], [9.638, 9.337, 17.876], [6.332, 9.15, 12.415], [4.932, 5.23, 8.019], [3.539, 5.602, 5.797], [2.621, 1.839, 10.741], [1.381, 0.956, 12.723], [0.9, 5.006, 5.499], [4.886, 9.542, 10.28], [0.768, 9.277, 9.818], [7.759, 8.198, 10.272], [8.701, 7.811, 12.6], [4.967, 3.49, 6.104], [1.839, 7.519, 6.009], [0.555, 8.603, 13.42], [8.409, 1.913, 5.981], [7.998, 6.759, 7.856], [3.024, 1.074, 8.343], [6.316, 5.241, 23.079], [7.427, 3.491, 22.789], [2.029, 1.879, 19.23], [10.149, 10.488, 22.591], [6.092, 5.227, 20.9], [7.758, 1.742, 24.603], [3.514, 5.274, 20.752], [4.949, 1.738, 24.555], [10.148, 3.484, 22.587], [3.651, 10.488, 24.178], [9.963, 4.094, 16.084], [2.179, 10.487, 22.786], [7.429, 10.493, 22.789], [0.533, 9.057, 15.302], [1.064, 1.738, 23.068], [1.752, 8.909, 17.581], [1.066, 8.738, 23.071], [2.507, 8.739, 24.6], [2.506, 1.741, 24.594], [8.904, 3.488, 24.176], [1.066, 5.237, 23.069], [9.903, 3.478, 20.531], [5.997, 1.789, 20.958], [3.613, 8.626, 20.634], [6.316, 8.742, 23.077], [0.739, 8.86, 20.718], [2.017, 5.192, 19.329], [0.645, 6.99, 19.092], [4.9, 10.491, 22.595], [9.085, 2.242, 15.822], [9.746, 6.979, 20.504], [8.903, 10.49, 24.178], [7.76, 5.239, 24.605], [7.214, 5.613, 18.668], [10.201, 1.739, 24.547], [4.95, 5.24, 24.553], [2.178, 6.988, 22.787], [6.313, 1.741, 23.078], [2.765, 2.304, 14.72], [8.767, 8.714, 21.186], [3.652, 6.987, 24.179], [3.649, 3.488, 24.178], [4.413, 0.046, 20.51], [10.146, 6.987, 22.587], [4.95, 8.738, 24.55], [3.252, 3.557, 18.991], [2.507, 5.238, 24.599], [1.929, 5.166, 17.238], [8.801, 5.143, 19.986], [8.906, 6.988, 24.178], [7.76, 8.744, 24.604], [8.684, 1.876, 20.439], [4.713, 3.54, 20.478], [6.148, 3.433, 18.86], [4.898, 6.988, 22.594], [10.202, 5.236, 24.544], [4.898, 3.488, 22.595], [2.179, 3.49, 22.782], [10.202, 8.733, 24.547], [0.694, 3.509, 19.03], [0.721, 1.716, 20.959], [8.018, 7.609, 19.331], [8.251, 6.59, 17.072], [4.757, 6.904, 20.429], [8.251, 1.793, 17.617], [7.428, 6.992, 22.794], [9.725, 0.058, 20.55], [7.035, 1.358, 19.149], [6.997, 4.457, 16.974], [0.473, 7.133, 15.837], [0.171, 0.698, 18.73], [7.866, 10.081, 19.655], [3.278, 1.008, 15.649], [6.281, 8.614, 20.846], [2.041, 8.513, 19.238], [1.752, 4.987, 14.556], [6.05, 1.77, 15.646], [0.702, 5.238, 20.979], [7.258, 1.924, 15.088], [0.217, 6.127, 12.443], [5.582, 2.511, 16.727], [9.984, 2.153, 14.031], [8.26, 8.36, 16.98], [3.081, 7.015, 18.967], [2.345, 10.05, 15.165], [3.455, 1.835, 20.727], [10.34, 0.506, 16.311], [10.188, 0.093, 17.62], [6.715, 9.017, 17.031], [6.233, 3.48, 17.434], [2.748, 1.394, 17.295], [8.942, 8.847, 15.395], [2.562, 10.365, 19.482], [5.105, 0.827, 15.244], [5.57, 6.567, 18.674], [7.618, 8.745, 20.254], [0.813, 5.331, 15.893], [5.37, 0.335, 18.856]]}, "structure_after_r2SCAN": {"cell_angstrom": [10.5, 10.5, 30.0], "elements": "Si O Si Si Si O O O O Si O O Si O O O O O Si O O Si O O Si Si O Si O Si O O O O Si O O Si O Si O O O Si Si O Si Si Si O Si O O O Si O O O O O O O O Si O O O O O Si O O Hf O Hf O O O O O O Hf O O O Hf Hf O Hf O O Hf Hf Hf O O Hf O Hf O O Hf Hf Hf O Hf O O O Hf O O Hf Hf Hf O O O O O O Hf O O Hf O O O O O O O O O O Hf O O Hf Hf O O O O Mo O Mo O B O O O O O Mo O O O O B O B O O O O O B Mo O", "tags": "00001001110001000001110011011001110110111000011011000011100110111100100022121212221221212222211121112112212222112212212112211122222111111211111111111111111111111111111111", "positions_angstrom": [[8.664, 9.329, 6.389], [10.185, 8.838, 6.328], [7.684, 6.596, 6.242], [7.259, 2.282, 8.668], [7.796, 8.838, 11.766], [2.057, 10.131, 6.31], [5.978, 1.662, 7.874], [2.632, 5.61, 11.464], [4.253, 7.635, 12.07], [2.842, 2.381, 9.234], [9.453, 3.037, 5.395], [3.985, 9.291, 7.785], [4.941, 5.082, 6.415], [10.176, 10.476, 9.656], [10.035, 4.465, 7.644], [1.264, 8.725, 8.374], [8.048, 9.364, 7.909], [1.68, 3.224, 8.441], [7.469, 8.053, 8.708], [3.828, 10.352, 12.43], [3.543, 7.345, 9.626], [2.51, 0.471, 11.643], [6.226, 5.941, 5.899], [8.746, 0.332, 5.778], [5.269, 4.422, 9.363], [3.88, 6.482, 10.97], [8.416, 2.32, 7.552], [9.126, 0.777, 10.624], [4.151, 3.273, 9.449], [5.539, 1.998, 6.328], [4.389, 0.881, 6.058], [0.115, 8.07, 10.717], [2.024, 9.777, 10.67], [7.835, 1.363, 9.853], [3.386, 0.126, 7.099], [1.095, 3.636, 12.344], [0.508, 4.942, 10.091], [2.026, 5.938, 6.262], [8.578, 10.248, 11.736], [4.812, 9.162, 11.864], [6.74, 3.71, 9.28], [6.88, 1.986, 5.405], [7.811, 8.13, 5.641], [4.512, 8.522, 9.086], [0.859, 4.606, 8.558], [9.892, 1.972, 11.378], [0.379, 2.215, 12.652], [1.22, 8.806, 6.752], [1.119, 5.054, 11.595], [5.108, 5.455, 10.616], [9.922, 4.499, 6.015], [8.8, 5.603, 5.62], [1.813, 5.718, 7.863], [5.887, 7.891, 8.568], [10.313, 7.657, 12.264], [10.341, 9.354, 17.848], [6.336, 9.115, 12.421], [4.932, 5.23, 8.019], [3.539, 5.602, 5.797], [2.62, 1.807, 10.734], [1.413, 0.934, 12.742], [0.9, 5.006, 5.499], [4.881, 9.532, 10.287], [0.754, 9.259, 9.814], [7.759, 8.192, 10.276], [8.727, 7.812, 12.606], [4.967, 3.49, 6.104], [1.839, 7.519, 6.009], [0.644, 8.61, 13.293], [8.409, 1.913, 5.981], [7.998, 6.759, 7.856], [3.024, 1.074, 8.343], [7.04, 5.321, 23.169], [8.152, 3.571, 22.879], [2.682, 1.954, 19.296], [10.874, 10.568, 22.681], [6.806, 5.305, 20.983], [8.483, 1.822, 24.693], [4.211, 5.331, 20.846], [5.674, 1.818, 24.645], [10.872, 3.564, 22.677], [4.376, 10.568, 24.268], [10.508, 4.195, 16.126], [2.904, 10.567, 22.876], [8.154, 10.573, 22.88], [0.799, 9.128, 15.136], [1.789, 1.818, 23.158], [2.571, 8.971, 17.751], [1.79, 8.818, 23.161], [3.232, 8.819, 24.691], [3.231, 1.821, 24.684], [9.628, 3.568, 24.266], [1.79, 5.317, 23.159], [10.597, 3.544, 20.629], [6.67, 1.861, 21.072], [4.33, 8.704, 20.723], [7.041, 8.822, 23.167], [1.442, 8.952, 20.824], [2.706, 5.273, 19.384], [1.367, 7.082, 19.211], [5.624, 10.571, 22.685], [9.482, 2.374, 15.92], [10.459, 7.044, 20.598], [9.628, 10.57, 24.268], [8.485, 5.319, 24.695], [7.893, 5.593, 18.774], [10.926, 1.819, 24.638], [5.675, 5.32, 24.644], [2.903, 7.068, 22.877], [7.038, 1.821, 23.168], [2.964, 2.3, 14.704], [9.481, 8.781, 21.286], [4.377, 7.067, 24.269], [4.374, 3.568, 24.268], [5.071, 0.16, 20.629], [10.871, 7.067, 22.677], [5.674, 8.818, 24.641], [3.922, 3.63, 19.039], [3.231, 5.318, 24.69], [2.44, 5.3, 17.284], [9.51, 5.202, 20.077], [9.63, 7.068, 24.269], [8.484, 8.824, 24.695], [9.374, 1.942, 20.561], [5.365, 3.618, 20.566], [6.797, 3.507, 18.974], [5.623, 7.068, 22.684], [10.926, 5.316, 24.634], [5.623, 3.568, 22.686], [2.903, 3.57, 22.873], [10.926, 8.813, 24.637], [1.36, 3.577, 19.115], [1.409, 1.78, 21.033], [8.746, 7.67, 19.418], [8.921, 6.576, 17.195], [5.467, 6.966, 20.502], [8.813, 1.925, 17.755], [8.152, 7.072, 22.884], [10.438, 0.122, 20.639], [7.712, 1.41, 19.308], [7.638, 4.434, 17.047], [0.978, 7.272, 15.807], [0.798, 0.744, 18.763], [8.588, 10.13, 19.721], [3.559, 1.043, 15.635], [7.017, 8.661, 20.942], [2.779, 8.586, 19.38], [2.217, 5.074, 14.571], [6.417, 1.849, 15.798], [1.415, 5.302, 21.062], [7.641, 1.901, 15.27], [0.23, 6.108, 12.45], [6.031, 2.61, 16.89], [10.129, 2.22, 14.056], [8.843, 8.353, 17.165], [3.811, 7.046, 19.08], [2.653, 10.044, 15.177], [4.116, 1.954, 20.823], [10.773, 0.641, 16.344], [10.787, 0.159, 17.64], [7.283, 8.93, 17.33], [6.812, 3.515, 17.54], [3.157, 1.47, 17.302], [9.292, 8.901, 15.502], [3.239, 10.473, 19.635], [5.4, 0.992, 15.34], [6.298, 6.608, 18.758], [8.339, 8.8, 20.346], [1.323, 5.45, 15.933], [6.038, 0.412, 18.983]]}, "run_times": ["melt and quench of 2 cells with the learned potential PET-MAD, 64 runs (170 atoms): 2,168 to 5,358 s each on 4 vCPUs (AMD EPYC, Intel Xeon).", "r²SCAN relaxation, 128 runs (170 atoms): 112 to 1,341 s each on 16 vCPUs (AMD EPYC, Intel Xeon).", "HSE06 single point, 4 runs (170 atoms): 652 to 922 s each on 16 vCPUs (AMD EPYC, Intel Xeon)."]}